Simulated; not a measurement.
{"formula": "BaCaCdSb2", "space_group": "Cmc2_1", "property": "orbital make-up of the electronic states", "method": {"name": "r²SCAN+rVV10, with Löwdin's projections of the states", "program": "our DFT code", "known_error": "In our tests on 61 crystals, our DFT code and VASP agreed within 0.05 eV on a centre and 1 point on a share nine times in ten, but another choice of orbitals often changes a share by 10 to 60% of itself, and typically moves a centre by 0.1 eV, or by 0.3 for an early metal's d and 0.7 for a metal's p."}, "notes": ["Our DFT code projects the states on free atoms' orbitals, made orthogonal by Löwdin's method, and our own script averages over energy, so counts and shares are approximate.", "A shell's centre is the mean energy of the middle 80% of its filled states, over all its element's atoms, and its marks are the means around their 10% and 90% points. Its count includes its share of the bonds, so a formally empty shell has one too.", "In our tests against measurement (in arXiv:1505.05245 and arXiv:2007.11150), r²SCAN put the d states of Zn and Cd 1.6 to 3.2 eV too high.", "Energies are from the valence-band top, and states are counted down to −17 eV. A shell may have gaps between its marks, so its centre is a mean and needn't be a level. Weight in a distant band can pull a mark far out, and the centre too.", "The shares of the highest filled and the lowest empty state are means over any states that are degenerate with them. Those within 0.3 eV can differ, since a flatter band nearby can outweigh that state.", "The rest of the states lies in shells that aren't named, such as most elements' outer s, or in no orbital, as between the atoms. Most metals' empty p shells aren't projected on, so their neighbours' counts and shares take in part of that weight.", "The empty d shells of Ba and Ca are projected on for the shares, and not for the counts.", "The d shells of Ba and Ca are wide enough to take in part of the neighbours' states, so their weight in the filled states can be too high.", "These states are calculated without spin–orbit coupling, which would split Ba 5p and Sb 5p.", "The remaining notes are on the crystal's structure and ground state.", "Without spin–orbit coupling, a narrow gap in r²SCAN+rVV10 of a compound of Sb, Te, Hg or Tl can be too wide as well as too narrow.", "With spin–orbit coupling a gap in r²SCAN+rVV10 is usually too narrow, so it needn't be nearer the real one than the gap without."], "structure": {"cell": {"a": 4.733, "b": 18.704, "c": 7.415}, "sites": [["Ba", "4a", 0, 0.1978, 0], ["Ca", "4a", 0, 0.0206, 0.3007], ["Cd", "4a", 0, 0.406, 0.132], ["Sb", "4a", 0, 0.1663, 0.5169], ["Sb", "4a", 0, 0.4413, 0.5195]], "relaxed_in": "r²SCAN+rVV10", "starting_structure": "a calculated one from the Open Quantum Materials Database"}, "values": {"filled_shells": {"Ba 5p": {"electrons_per_atom": 6.0, "centre_eV": -13.84, "lower_mark_eV": -14.0, "upper_mark_eV": -13.7}, "Cd 4d": {"electrons_per_atom": 10.0, "centre_eV": -9.07, "lower_mark_eV": -9.7, "upper_mark_eV": -8.4}, "Sb 5s": {"electrons_per_atom": 1.8, "centre_eV": -8.9, "lower_mark_eV": -9.7, "upper_mark_eV": -6.7}, "Sb 5p": {"electrons_per_atom": 4.8, "centre_eV": -1.88, "lower_mark_eV": -3.8, "upper_mark_eV": -0.9}}, "shares_within_0.3_eV_of_the_valence_band_top_percent": {"Sb 5p": 83, "Ba 5d": 6, "Ca 3d": 5, "Cd 4d": 1, "the rest": 4}, "shares_within_0.3_eV_of_the_conduction_band_bottom_percent": {"Ba 5d": 39, "Ca 3d": 32, "Sb 5p": 9, "Sb 5s": 1, "Cd 4d": 1, "the rest": 19}, "shares_of_the_highest_filled_state_percent": {"Sb 5p": 89, "Ca 3d": 4, "Ba 5d": 1, "Cd 4d": 1, "the rest": 4}, "shares_of_the_lowest_empty_state_percent": {"Ba 5d": 37, "Ca 3d": 34, "Sb 5p": 7, "Sb 5s": 2, "Cd 4d": 1, "the rest": 19}}, "ground_state": {"method": "r²SCAN+rVV10", "program": "our DFT code", "energy_above_hull_meV_per_atom": 0, "magnetic_order": "none"}, "notes_on_the_results": {"notes": ["The highest energy at which Ba 5p holds most of the states is −13.69 eV, and the next band begins 3.70 eV above that."]}, "run_times": {"this_property": ["Our DFT code, r²SCAN+rVV10 single point with density of states, 2 runs (10 atoms, 196 k-points, 1,152-point k-mesh for the density of states): 73 to 86 s each on 16 vCPUs (AMD EPYC).", "Of these, the runs added for the analysis of the shells (methods run: r²SCAN+rVV10) used 19 vCPU-minutes.", "Of these, the runs added for the analysis of the band edges (methods run: r²SCAN+rVV10) used 23 vCPU-minutes.", "A calculation may also rest on runs that weren't added for it."]}}